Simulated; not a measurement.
{"fragment": "Ti(CH3)Cl3", "formula": "TiCH3Cl3", "covered_by": "I*, 8 in the cell, or 5.9 a nm²", "face": "C54-TiSi₂(111)", "about": "Part of a network of reactions for the thermal atomic layer deposition of TiSi2 on itself. The slab was cut from the crystal at rev-vdW-DF2's lattice (a = 4.805, b = 8.267, c = 8.541 Å), and is 6.9 Å thick, with its lowest 42% of atoms held and Si outermost. In rev-vdW-DF2 it had the lowest surface energy of 26 endings of 9 low-index faces that aren't polar, each in its smallest cell, at chemical potentials midway between those of the film's equilibria with its two neighbouring solids. In rev-vdW-DF2's tests of this slab with Cl, CO and an adatom, a finer k-mesh than the energies' moved an energy of adsorption by up to 0.01 eV (1.1%), a wider cell (where the site was the same) by 0.006 eV (0.5%), and more held layers by 0.04 eV (3.5%), where the percentages are of those energies' mean size. The film is taken to be this form of the crystal, though it may grow in another, or be amorphous.", "method": "Plane-wave PAW DFT in our DFT code. rev-vdW-DF2 made the structures and vibrations, from starts that learned potentials proposed, and r²SCAN+rVV10, optB88-vdW and RPBE are single points on those structures. optB88-vdW is close kin to rev-vdW-DF2, so their agreement shows little. RPBE has no dispersion, so it binds large fragments too weakly, to the slab and to each other. A star marks what is adsorbed. Energies are electronic, with no zero-point energy unless they say so. PET-MAD ran with D3 dispersion. The slab is Ti24Si48, with its lowest 30 atoms held, in a cell of 1.36 nm² by 25 Å, with a dipole correction. Its k-mesh is 2×2 shifted for structures and 3×3 for energies, which are extrapolated from a Gaussian smearing of 0.2 eV. Each energy had a search for lower electronic states. rev-vdW-DF2's also tested for a magnet, and the other methods have spin only where it found one. In a bond or a structure the slab's atoms are marked (s) and the layer's (l), and z is from the slab's highest atom under the layer alone. Atoms count as bonded within 1.22 times the sum of their covalent radii plus 0.1 Å, and hollows of different stacking aren't told apart. Wavenumbers are with the slab held still, so by the reduced mass the stretch of a bond to one of its atoms is too low, by up to about half where that atom is much the lighter. The layer is held still too, so the stretch of a heavy atom's bond to one of its light atoms can be several times too low. The layer's copies are spectators, and whatever the equation names is added to them. Every structure has that same count, which stay whole on the slab but are arranged anew, and its energy is taken against the layer alone, as its own search arranged it, which needn't be the lowest way. What is added can squeeze the spectators into the rest of a small cell, which can cost more than on a wide face at this coverage. Only a metal atom that is added, bare or in a complex, may bond to spectators, and not if one of its ligands is their like. Any other bond to one counts as another species, and so as another step. Whether such a layer would form, or last at a process's temperature, isn't tested here.", "the_layer_alone_in_rev-vdW-DF2": {"copies_by_their_bonds": {"I to 1 Si and 1 Ti": 6, "I to 1 Si": 2}}, "known_errors": ["Against 9 binding energies of H, O and small molecules on Ru, Rh and Ir, derived from measurements, the mean absolute error was 0.33 eV (29% of the mean size) in rev-vdW-DF2, 0.49 (43%) in r²SCAN+rVV10, 0.33 (29%) in optB88-vdW and 0.29 (25%) in RPBE. In rev-vdW-DF2, all of them were too strong. RPBE's error is mostly that of NH₃ and two alkanes, which it binds too weakly or not at all. In rev-vdW-DF2, 7 differences between them of over 0.2 eV (0.61 on average) were 25% off, and 100% had the right sign. So rev-vdW-DF2 missed our pass mark (0.2 eV and 25%, with differences under 50% off and 85% right in sign). Trends between faces are barely tested. No measured case had a halogen, a precursor or a large ligand, or was on Mo or a compound.", "In all 26 whole reactions that were checked against tabulated enthalpies (of metal halides, carbonyls and RuO₄), all four methods put the way from the gaseous precursor to the film too far uphill, by a mean 1.6 to 1.9 eV a molecule (47% to 57% of the mean size). Their spread doesn't show this error, and how it's shared among the steps is unknown.", "That check is of clean faces. Among spectators only two values were checked, water's binding among O on Ru and CO's barrier to burning among O on Rh (with 0.44 of a layer, against the measured 0.5), and the mean absolute error was 0.18 eV (20% of the mean size) in rev-vdW-DF2, 0.33 (37%) in r²SCAN+rVV10, 0.18 (21%) in optB88-vdW and 0.27 (30%) in RPBE. These are too few for a pass.", "A lower arrangement may exist. A fragment that is no step's reactant has seldom had such a start.", "Of 161 random states and tops on covered faces, a search twice as long from another seed found one lower by over 0.1 eV for 29 (18%), by 1.12 eV at most, and only a higher one for 25. It found one for 1 of the 2 that had none.", "In 14 random cases with no spin in the narrower cells, VASP's r²SCAN+rVV10 gave the saddles' heights over their two ends within 0.008 eV of this program's on average (1.0% of their mean size), and 0.04 eV at worst."], "search": "The learned potential PET-MAD relaxed 112 starts, and then 96 changes to the lowest. The starts brought the free molecule down onto the layer or into a hole in it, or took its poses from the clean face, so a lower form may lie behind a barrier. Some were set aside, as two spectators came within bonding distance (11 starts); one of the slab's atoms left its site (2 starts); a spectator rose out of contact with the slab (1 start); it broke up (1 start). Another learned potential relaxed the lowest again. DFT relaxed 5 of the proposed structures.", "reaction": "Ti(CH3)Cl3(g) → Ti(CH3)Cl3*", "its_energy_eV": {"covered": {"rev-vdW-DF2": -0.47, "r²SCAN+rVV10": -0.46, "optB88-vdW": -0.63, "RPBE": 0.47, "range": "1.10 eV, 217% of their mean size (0.17 eV without RPBE)", "signs": "differ, but only by RPBE's"}, "clean": {"rev-vdW-DF2": -1.11, "r²SCAN+rVV10": -1.08, "optB88-vdW": -1.14, "RPBE": 0.09}}, "rise_from_the_clean_face_eV": {"rev-vdW-DF2": 0.64, "r²SCAN+rVV10": 0.63, "optB88-vdW": 0.51, "RPBE": 0.38, "range": "0.26 eV, 48% of their mean size (0.13 eV without RPBE)", "signs": "agree"}, "entrance": {"about": "A rough estimate of what it costs to get through the layer. PET-MAD pressed the molecule through the layer onto the slab and lifted it off in several ways, and DFT relaxed only the highest point of the lowest one or two, with the height of its centre held and springs that keep its bonds from stretching far, which can raise it. A point whose layer then moved by over 0.8 Å is passed over, so the easiest way in may be lower. It lay 3.1 Å from the slab. That is no saddle, it includes any rearranging of the layer, and the factor has no entropy. In rev-vdW-DF2 it takes 0.9 eV/Å to hold it there, so it's on a steep slope, and the top lies elsewhere. The layer moved by up to 0.3 Å in that relaxation, so a point further in may lie higher.", "above_the_free_molecule_eV": {"rev-vdW-DF2": 0.65, "r²SCAN+rVV10": 0.67, "optB88-vdW": 0.57, "RPBE": 2.57, "range": "2.00 eV, 179% of their mean size (0.10 eV without RPBE)", "signs": "agree"}, "°C": [200, 300, 400], "log10_Boltzmann_factor": {"rev-vdW-DF2": [-6.9, -5.7, -4.9], "r²SCAN+rVV10": [-7.1, -5.9, -5.0], "optB88-vdW": [-6.1, -5.0, -4.3], "RPBE": [-27.4, -22.6, -19.3], "range": [21.3, 17.6, 15.0], "range_without_RPBE": [1.0, 0.9, 0.7]}}, "in_rev-vdW-DF2": {"bonded": "it lies clear of the slab", "bonded_on_the_clean_face": "Ti to 3 Si and 1 Ti; C to 1 Si; Cl to 1 Si", "bonds_to_the_slab_Å": "none, and the nearest contact is 3.03 Å", "own_bonds_Å": {"Ti1–C2": 2.04, "C2–H3": 1.1, "C2–H4": 1.1, "C2–H5": 1.1, "Ti1–Cl6": 2.19, "Ti1–Cl7": 2.19, "Ti1–Cl8": 2.2}, "bader_charge_e": -0.05, "bader_charges_e": {"Ti1": 1.88, "C2": -0.45, "H3": 0.03, "H4": 0.03, "H5": 0.03, "Cl6": -0.52, "Cl7": -0.52, "Cl8": -0.53}, "work_function_eV": {"the_layer_alone": 4.99, "with_it": 5.19}, "wavenumbers_cm-1": "14 17 22 33 42 56 108 110 127 156 173 190 374 460 466 539 550 558 1055 1329 1338 2894 2998 3005", "to_the_nearest_spectators_Å": ["H5–I(l) 3.19", "H4–I(l) 3.22", "H4–I(l) 3.25"], "structure_Å": "Ti1 0.00 0.00 4.64; C2 0.31 -0.34 2.65; H3 -0.56 -0.89 2.27; H4 1.23 -0.94 2.57; H5 0.43 0.63 2.14; Cl6 -0.31 -2.00 5.48; Cl7 1.84 0.98 5.32; Cl8 -1.77 1.30 4.73; I(l) -0.58 3.60 1.58; I(l) 1.20 -3.94 1.41; I(l) 4.09 0.00 1.36"}, "notes": ["Ti(CH3)Cl3* is bound differently on the clean face (Ti to 3 Si and 1 Ti; C to 1 Si; Cl to 1 Si), so the two faces' values are of unlike states."], "doubts": ["Some of these results are doubtful; see the notes after them."], "notes_on_the_results": {"doubts": ["In rev-vdW-DF2 1 of 5 starts of Ti(CH3)Cl3* didn't stay as they were. The lowest of those moved an atom of the surface by 2.3 Å, 0.44 eV above the given state.", "In rev-vdW-DF2 1 of 5 starts of Ti(CH3)Cl3* on the clean face didn't stay as they were. The lowest of those became TiCl3* + CH3*, 0.35 eV below the given state, which may be short-lived."]}, "run_times": ["a search for a fragment's layers with the learned potential PET-MAD (90 atoms): 1,979 s on 16 vCPUs (AMD EPYC).", "anneals by molecular dynamics, and relaxations with a learned potential, and not DFT (80 atoms): 102 s on one shared H100.", "relaxations with a learned potential, and not DFT, 2 runs (80 to 88 atoms): 1 s each on one shared H100.", "rev-vdW-DF2 relaxation of a slab in our DFT code, 10 runs (80 to 88 atoms): 59 to 377 s each on 16 vCPUs (AMD EPYC, Intel Xeon).", "rev-vdW-DF2 single point on a slab in our DFT code, with a search for lower electronic states, 5 runs (80 to 88 atoms): 37 to 1,365 s each on 16 vCPUs (AMD EPYC, Intel Xeon).", "a search for a fragment's poses with the learned potential PET-MAD (80 atoms): 758 s on 16 vCPUs (AMD EPYC).", "a search for a fragment's poses among spectators with the learned potential PET-MAD (88 atoms): 1,225 s on 16 vCPUs (Intel Xeon).", "r²SCAN+rVV10 single point on a slab in our DFT code, with a search for lower electronic states, 3 runs (80 to 88 atoms): 122 to 160 s each on 16 vCPUs (AMD EPYC).", "optB88-vdW single point on a slab in our DFT code, with a search for lower electronic states, 3 runs (80 to 88 atoms): 45 to 85 s each on 16 vCPUs (AMD EPYC, Intel Xeon).", "RPBE single point on a slab in our DFT code, with a search for lower electronic states, 3 runs (80 to 88 atoms): 37 to 47 s each on 16 vCPUs (AMD EPYC, Intel Xeon).", "rev-vdW-DF2 force constants of an adsorbate by finite differences in our DFT code, 2 runs (88 atoms): 434 to 528 s each on 16 vCPUs (AMD EPYC).", "rev-vdW-DF2 relaxation with a molecule's height held in our DFT code, with the learned potential PET-MAD choosing the steps, 2 runs (88 atoms): 154 to 185 s each on 16 vCPUs (AMD EPYC, Intel Xeon)."]}